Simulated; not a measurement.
{"formula": "CoAl3O6", "space_group": "R3", "property": "electronic permittivity and Born charges", "method": {"name": "HSE06 perturbation theory, with the ions held, on the structure from r²SCAN+U (U = 2.3 eV on Co)", "program": "dft", "known_error": "In our tests of HSE06 on 19 crystals without moments, the electronic permittivity was typically 2% from the measured one, and at worst 35% too low."}, "notes": ["The indices and the reflectance, at normal incidence, hold well below the gap and above the vibrations, and the polarisability is by Clausius and Mossotti's relation. A single permittivity is a mean over directions, and the single index and the reflectance follow from the mean electronic permittivity. The principal indices are listed lowest first, and the birefringence is their spread.", "Tensors have x along a and y in the plane of a and b, and a Born tensor is that of the atom at its site's listed position, with a row for each direction of the field. An element's sites are numbered in the structure's order.", "The structure's stability wasn't tested in HSE06.", "The remaining notes are on the crystal's structure and ground state.", "In a compound of low-spin Fe, Co or Ni without moments, the gap in r²SCAN+U can be too wide as well as too narrow."], "values": {"electronic_permittivity": 3.83, "refractive_index": 1.96, "principal_refractive_indices": [1.952, 1.961, 1.961], "birefringence": 0.009, "reflectance_below_the_gap": 0.105, "electronic_polarisability_Å3_per_formula_unit": 9.87, "electronic_permittivity_tensor": [[3.84, 0, 0], [0, 3.84, 0], [0, 0, 3.81]], "born_charges_e": [{"site": "Co", "mean": 2.34, "tensor": [[2.38, -0.03, 0], [0.03, 2.38, 0], [0, 0, 2.26]]}, {"site": "Al1", "mean": 3.09, "tensor": [[2.87, -0.26, 0], [0.26, 2.87, 0], [0, 0, 3.54]]}, {"site": "Al2", "mean": 3.31, "tensor": [[3.19, 0.6, 0], [-0.6, 3.19, 0], [0, 0, 3.55]]}, {"site": "Al3", "mean": 2.96, "tensor": [[3.24, -0.05, 0], [0.05, 3.24, 0], [0, 0, 2.39]]}, {"site": "O1", "mean": -1.93, "tensor": [[-2.21, -0.04, 0.26], [0.03, -1.64, 0.31], [0.28, 0.44, -1.94]]}, {"site": "O2", "mean": -1.97, "tensor": [[-2.07, -0.1, 0.54], [-0.01, -1.87, -0.06], [0.52, -0.19, -1.97]]}]}, "structure": {"cell": {"a": 4.764, "c": 12.998}, "sites": [["Co", "3a", 0, 0, 0], ["Al", "3a", 0, 0, 0.199], ["Al", "3a", 0, 0, 0.4934], ["Al", "3a", 0, 0, 0.6947], ["O", "9b", 0.0267, 0.6692, 0.7626], ["O", "9b", 0.0315, 0.3612, 0.2616]], "relaxed_in": "r²SCAN+U (U = 2.3 eV on Co)", "starting_structure": "a calculated one, made by putting other elements into a structure from the Materials Project or the Crystallography Open Database and relaxing it with the learned potential PET-OMat"}, "ground_state": {"method": "r²SCAN+U", "program": "dft", "energy_above_hull_meV_per_atom": 23, "magnetic_order": "none"}, "run_times": {"this_property": ["HSE06 single point (10 atoms, 3×3×3 k-mesh): 5 s on 16 vCPUs (AMD EPYC).", "HSE06 DFPT permittivity and Born charges with their ground state (10 atoms, 3×3×3 k-mesh, further k-points of its own for the field's response): 17 s on 16 vCPUs (AMD EPYC).", "Together these used 5.9 vCPU-minutes."]}}